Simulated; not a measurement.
{"formula": "Ta2IrS6", "space_group": "C2/m", "property": "electric field gradients and quadrupole couplings", "method": {"name": "r²SCAN+rVV10", "program": "dft", "known_error": "These runs use's own PAW data, which differ from the ground state's."}, "notes": ["The gradients are for atoms at rest. Vzz is the tensor's principal value of largest size. A coupling is the size of eQVzz/h, for the isotope's tabulated quadrupole moment Q (Stone, IAEA, INDC(NDS)-0833, 2021). A site's number counts its element's sites in the structure's order.", "Spin–orbit coupling is left out, which can move the gradients at and beside Ir and Ta. In our tests it moved some heavy elements' by next to nothing, and Bi's in Bi₂Se₃ by over half."], "caution": "Some of these results are doubtful; see the notes after them.", "values": {"sites": {"Ir": {"Vzz_1e21_V_per_m2": 38.4, "asymmetry": 0.45, "Vzz_axis": "along b", "isotope": "191Ir", "quadrupole_coupling_size_MHz": 758, "highest_NQR_line_MHz": 392}, "Ta": {"Vzz_1e21_V_per_m2": -9.58, "asymmetry": 0.46, "isotope": "181Ta", "quadrupole_coupling_size_MHz": 734, "highest_NQR_line_MHz": 154}, "S1": {"Vzz_1e21_V_per_m2": -6.99, "asymmetry": 0.06, "isotope": "33S", "quadrupole_coupling_size_MHz": 11.7, "highest_NQR_line_MHz": 5.87}, "S2": {"Vzz_1e21_V_per_m2": -3.63, "asymmetry": 0.7, "isotope": "33S", "quadrupole_coupling_size_MHz": 6.09, "highest_NQR_line_MHz": 3.28}, "S3": {"Vzz_1e21_V_per_m2": -1.94, "asymmetry": 0.43, "isotope": "33S", "quadrupole_coupling_size_MHz": 3.25, "highest_NQR_line_MHz": 1.68}}}, "structure": {"cell": {"a": 12.05, "b": 3.205, "c": 9.994, "beta": 116.5}, "sites": [["Ir", "2a", 0, 0, 0], ["Ta", "4i", 0.3172, 0, 0.7077], ["S", "4i", 0.0096, 0, 0.2371], ["S", "4i", 0.2149, 0, 0.1248], ["S", "4i", 0.3392, 0, 0.4598]], "relaxed_in": "r²SCAN+rVV10", "starting_structure": "a calculated one from the Alexandria database"}, "ground_state": {"method": "r²SCAN+rVV10", "program": "dft", "energy_above_hull_meV_per_atom": 93, "magnetic_order": "none"}, "notes_on_the_results": {"notes": ["By Löwdin's projections in the DFT code, Ir's d orbitals hold 7.90 electrons, and dxy + dx²−y² − (dxz + dyz)/2 − dz² is −0.28, with z along the axis of Vzz. These counts move charge from anions to cations, so they compare only between sites with like neighbours, and to about 0.03 electron. A positive imbalance makes Vzz more positive, but uneven p orbitals, which aren't counted, often outweigh it.", "The gradient at Ir is less sure than the known error says.", "At Ta, S1, S2 and S3, a coarser mesh of k-points may change the gradient by up to a quarter, or by 0.04 × 10²¹ V/m² where it is small."]}, "run_times": {"this_property": ["r²SCAN+rVV10 single point with electric field gradients (9 atoms, 2,541 k-points): 74 s on 16 vCPUs (Intel Xeon).", "r²SCAN+rVV10 single point with electric field gradients on a coarser k-mesh as a check (9 atoms, 1,200 k-points): 96 s on 4 vCPUs (Intel Xeon).", "r²SCAN+rVV10 single point (9 atoms, 525 k-points): 15 s on 16 vCPUs (Intel Xeon).", "Together these used 30 vCPU-minutes."]}}